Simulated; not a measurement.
{"formula": "TiO2", "space_group": "C2/m", "property": "point defect", "of": {"defect": "Al on Ti's site", "site": ["Ti", "4i", 0.1944, 0, 0.7827]}, "method": {"name": "HSE06 supercell at one k-point, with the atoms held where r²SCAN left them after a search in PBEsol, and corrected for its size", "program": "VASP 6.6.1, with our DFT code for the band gap and the permittivities, and pydefect 0.10.1 for the correction", "known_error": "Only two deep acceptors' levels were checked, which were 0.06 and 0.13 eV deeper than measured."}, "notes": ["Each charge's spin was chosen in PBEsol, at a k-point that splits degenerate levels, so a higher one may be the true one. Only the nearest neighbours are listed, so longer bonds may be left out.", "In such a compound of Ti, HSE06's gap may be too wide as well as too narrow, and the levels' depths err with it.", "The remaining notes are on the crystal's structure and ground state.", "In a wide-gap oxide of Ti, V, Nb, Ta, Mo or W, the gap in r²SCAN is typically 0 to 15% below the measured edge of absorption, by our tests."], "caution": "Some of these results are doubtful; see the notes after them.", "structure": {"cell": {"a": 12.187, "b": 3.733, "c": 6.561, "beta": 107.01}, "sites": [["Ti", "4i", 0.1007, 0, 0.2097], ["Ti", "4i", 0.1944, 0, 0.7827], ["O", "4i", 0.0583, 0, 0.8705], ["O", "4i", 0.133, 0, 0.5036], ["O", "4i", 0.264, 0, 0.1531], ["O", "4i", 0.3615, 0, 0.7942]], "relaxed_in": "r²SCAN", "starting_structure": "a calculated one from the Materials Project"}, "values": {"host_band_gap_eV": 4.38, "stable_charges": null, "transition_levels": [{"charges": "+1/0", "above_valence_band_eV": null, "below_conduction_band_eV": null}, {"charges": "0/-1", "above_valence_band_eV": 1.19, "below_conduction_band_eV": 3.19}]}, "ground_state": {"method": "r²SCAN", "program": "our DFT code", "energy_above_hull_meV_per_atom": 0, "magnetic_order": "none"}, "notes_on_the_results": {"notes": ["Charges from +1 to −1 were calculated, in a supercell of 96 atoms whose images lie 9.9 Å apart. There, at one mean-value k-point, away from Γ, VASP relaxed eight defect structures with PBEsol, and then, with r²SCAN, the best at each charge that the defect held. A relaxation stops, often at its first step in the second functional, once it is predicted to gain under 4 meV more in the first or 8 meV in the second, and that gain is counted. One that runs out of steps may have up to 50 meV left. The size correction (after Kumagai and Oba) uses a static permittivity of 26 to 32 by axis. Of two sites it is on the one that is lowest at a charge of −1, by 0.07 eV in PBEsol. Its other charges were started only there, and on another site its levels may differ.", "VASP then ran HSE06 on three of the defect's structures and on the perfect cell, with the atoms held. Those are the states that were stable in r²SCAN or might become so, and the hybrid hasn't tested any other charge. The valence-band top is the perfect cell's highest level, moved by r²SCAN's step from its k-point to the true top, and the gap of 4.4 eV is HSE06's by our DFT code.", "The study in r²SCAN has these doubts. At a charge of +1, but for the move of the valence-band top to HSE06's, holes are bound hardly more deeply than in the perfect crystal, if at all, and may lie on the host. So that charge isn't counted. Whether a charge more positive than 0 is stable isn't known, since that turns on an energy that this method can't give. The hybrid ran only on its structures, so a level beside a charge of +1 isn't settled here either.", "As the Fermi level rises through the gap, the defect's charge seems to go from +1 to 0, then −1. (+1/0) isn't settled, and came out 0.80 eV above the valence-band top and 3.58 eV below the conduction-band bottom. (0/−1) lies 1.19 eV above the valence-band top and 3.19 eV below the conduction-band bottom.", "Counting from the valence-band top, the study from r²SCAN's energies, in the same gap, has (+1/0) at 0.77 eV; (0/−1) at 1.13 eV. Not all of that study's levels are settled.", "At a charge of −1, it has 6 O at 1.83 to 2.12 Å, where Ti had 5 O at 1.76 to 2.02 Å. At a charge of 0, with one unpaired electron and 73% of the atoms' spin on one O, it has 6 O at 1.86 to 2.03 Å, where Ti had 5 O at 1.76 to 2.02 Å. At a charge of +1, with two unpaired electrons and 73% of the atoms' spin on two O, it has 6 O at 1.83 to 2.00 Å, where Ti had 5 O at 1.76 to 2.02 Å.", "Another form of this crystal is 2 meV per atom lower, so this one may be unstable to a distortion that this supercell can't hold."]}, "run_times": {"this_property": ["Our DFT code, r²SCAN single point (12 atoms, 72 k-points): 7 s on 4 vCPUs (AMD EPYC).", "Our DFT code, HSE06 single point with band energies (12 atoms, 36 k-points, bands at 6 k-points): 52 s on 16 vCPUs (AMD EPYC).", "Our DFT code, r²SCAN single point with band energies (12 atoms, 135 k-points, bands at 4 k-points): 7 s on 4 vCPUs (AMD EPYC).", "Our DFT code, r²SCAN DFPT Γ-point phonons, permittivity and Born charges with their ground state (12 atoms, 72 k-points, further k-points of its own for the field's response): 17 s on 16 vCPUs (AMD EPYC).", "pydefect, finite-size charge corrections, 10 runs: 2 to 4 s each on 4 vCPUs (Intel Xeon), summing to 24 s.", "Its runs, timed or not, include those on the perfect crystal, and the semilocal search for the defect's structures."]}}